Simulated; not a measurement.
{"formula": "Ag2InGaS4", "space_group": "I-4", "property": "surface energy and band edges", "of": {"face": "(1 0 2)", "terminations": ["half a plane of S, with Ag2InGaS3 at 1.81 Å beneath it as cut", "half a plane of S, with Ag2InGaS3 at 0.18 Å beneath it as cut"]}, "method": {"name": "r²SCAN on a slab", "program": "dft"}, "notes": ["The cut leaves half of one plane on each side, and a face that ends in a whole plane can have very different values.", "The cut breaks 5.4 Ag–S (2.55 to 2.57 Å), 2.7 In–S (2.48 Å) and 1.6 Ga–S (2.29 Å) bonds per nm², for the two new faces together.", "The slab's two sides differ, so its energy and stress are their means, and any pair of numbers is in the order of the terminations.", "The slab is bare and stoichiometric. A learned potential (PET-OMat) chose its cut.", "The remaining notes are on the crystal's structure and ground state.", "r²SCAN puts Cu's and Ag's filled d levels too high, so such a compound's gap is typically 0.6 to 1.1 eV too narrow, and can close."], "caution": "Some of these results are doubtful; see the notes after them.", "structure": {"cell": {"a": 5.823, "c": 10.873}, "sites": [["Ag", "2a", 0, 0, 0], ["Ag", "2c", 0, 0.5, 0.25], ["In", "2b", 0, 0, 0.5], ["Ga", "2d", 0, 0.5, 0.75], ["S", "8g", 0.2244, 0.2653, 0.6316]], "relaxed_in": "r²SCAN", "starting_structure": "a calculated one from the Materials Project", "slab": {"atoms": 144, "thickness_A": 17.9, "surface_cell": {"a": 5.82, "b": 31.87, "gamma": 90.0}}}, "values": {"mean_surface_energy_J_per_m2": null, "ionisation_energy_eV": null, "electron_affinity_eV": null}, "ground_state": {"method": "r²SCAN", "program": "dft", "energy_above_hull_meV_per_atom": 0, "magnetic_order": "none"}, "notes_on_the_results": {"notes": ["As cut, the slab has an electric field inside, from a polar cut or from charge that passes between its sides, and it wasn't relaxed. Another termination of this face needn't have one. Such a field tilts a slab's levels, and makes its energy depend on its thickness. So its figures are unreliable, and none is given as a value."], "on_the_method": {"known_error": "None applies, since it gives no value."}}, "run_times": {"this_property": ["The learned potential PET-OMat, first guess at the structure, which DFT may not use (8 atoms): 8 s on 4 vCPUs (Intel Xeon).", "The learned potential PET-OMat, screening and relaxations of candidate slabs, 3 runs (at most 128 atoms): from 1.7 min (1 face) to 3.8 min (14 faces) on 16 vCPUs, summing to 7.3 min.", "r²SCAN single point, 13 runs: from 14 s (48 atoms, 3 k-points, cell with vacuum) to 15 min (144 atoms, 20 k-points, cell with vacuum) on 16 vCPUs, summing to 24 min.", "r²SCAN single point, 10 runs: from 7 s (8 atoms, 54 k-points) to 57 s (24 atoms, 12 k-points, cell with vacuum) on 4 vCPUs, summing to 4.0 min.", "r²SCAN relaxation in a fixed cell, 2 runs (24 atoms, 9 k-points, cell with vacuum, 4 steps): 22 to 33 s each on 4 vCPUs (AMD EPYC 9R45).", "r²SCAN relaxation in a fixed cell, 6 runs (cell with vacuum): from 23 s (24 atoms, 9 k-points, 6 steps) to 76 s (72 atoms, 6 k-points, 6 steps) on 16 vCPUs (AMD EPYC), summing to 3.8 min.", "r²SCAN single point with band energies, 4 runs (cell with vacuum): from 39 s (32 atoms, 12 k-points, bands at 29 k-points) to 2.9 min (72 atoms, 8 k-points, bands at 22 k-points) on 16 vCPUs (AMD EPYC), summing to 5.5 min.", "r²SCAN single point with band energies, 2 runs (8 atoms, bands at 1 k-point): 6 s (4×4×4 k-mesh) and 7 s (75 k-points) on 4 vCPUs (AMD EPYC).", "HSE06 single point (8 atoms, 75 k-points): 20 s on 16 vCPUs (Intel Xeon).", "HSE06 single point, 4 runs (cell with vacuum): from 2.3 min (24 atoms, 4 k-points) to 9.6 min (48 atoms, 3 k-points) on 16 vCPUs (AMD EPYC), summing to 20 min.", "Together these used 17 vCPU-hours.", "These runs were for 5 cuts of its faces together."]}}